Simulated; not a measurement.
{"formula": "HTeO3", "space_group": "Pna2_1", "property": "doping limits", "method": {"name": "r²SCAN+rVV10 supercells of the charged native defects, at one k-point, corrected for their size, and set against HSE06's band edges", "program": "VASP 6.6.1, with our DFT code for the band edges and the permittivity, and pydefect 0.10.1 for the correction", "known_error": "Where two crystals' limits differed by 0.75 eV or more, the one with the lower value had reached the higher measured carrier density in 26 of 26 p-type pairs, mostly against three oxides, and 36 of 47 n-type ones, and in wide gaps the limits can be too hopeful by 0.7 eV or more."}, "notes": ["A limit is the Fermi level at which the first of these native defects costs nothing, and says nothing of whether a dopant dissolves or is shallow.", "The remaining notes are on the crystal's structure and ground state.", "The gap in r²SCAN+rVV10 is typically 20 to 30% too narrow, by our tests."], "caution": "The crystal's structure or ground state is in some doubt; see the notes after the results.", "structure": {"cell": {"a": 12.017, "b": 8.018, "c": 4.726}, "sites": [["H", "4a", 0.2224, 0.1145, 0], ["H", "4a", 0.2495, 0.385, 0.1966], ["Te", "4a", 0.0603, 0.6404, 0.0437], ["Te", "4a", 0.1104, 0.0343, 0.4099], ["O", "4a", 0.0152, 0.9073, 0.6687], ["O", "4a", 0.0492, 0.546, 0.4057], ["O", "4a", 0.0762, 0.2349, 0.6123], ["O", "4a", 0.1484, 0.838, 0.2204], ["O", "4a", 0.209, 0.1693, 0.1837], ["O", "4a", 0.2323, 0.0048, 0.6764]], "relaxed_in": "r²SCAN+rVV10", "starting_structure": "a calculated one from the Materials Project"}, "values": {"host_band_gap_eV": 3.96, "p_type_limit_above_valence_band_eV": null, "n_type_limit_below_conduction_band_eV": null, "growth_for_these_limits": "the one that needs the least gas", "are_only_lower_bounds": true}, "ground_state": {"method": "r²SCAN+rVV10", "program": "our DFT code", "energy_above_hull_meV_per_atom": 0, "magnetic_order": "none"}, "notes_on_the_results": {"notes": ["The limits are from vacancies of H, Te and O; interstitial H, Te and O; the antisites H on Te, H on O, Te on H, Te on O, O on H and O on Te. Of the sites of O, only three were calculated. Net charges are in brackets, with any spin. The elements' usual charges are no guide here, so each is taken with its electrons paired at growing charges of both signs, up to one that is too great for it, and beyond 4 only as far as its ions' full charges lead. Unpaired electrons are tried where one of those states has a level for them. A listed state needn't be the defect's stable one anywhere in the gap, and at a high charge may include carriers that the host traps beside it. A defect that rebuilds its bonds in a way that wasn't calculated may cost less, which would make a limit too hopeful. The supercell has 80 atoms, and its images lie 9.3 Å apart. There, at one mean-value k-point, away from Γ, VASP relaxed 269 defect structures with PBEsol, and then, with r²SCAN+rVV10, each defect's best at each charge that it held. A relaxation stops, often at its first step in the second functional, once it is predicted to gain under 4 meV more in the first or 8 meV in the second, and that gain is counted. One that runs out of steps may have up to 50 meV left. The size correction (after Kumagai and Oba) uses a static permittivity of 9.2 to 14.8 by axis.", "Aligned by the mean electrostatic potential, HSE06's valence-band top lies 0.57 eV below r²SCAN+rVV10's, and its conduction-band bottom 0.36 eV above r²SCAN+rVV10's, whose gap is 3.03 eV with the supercell's settings. These values leave out spin–orbit coupling, which hardly changes the ground state's gap. HSE06 can make a gap this wide too narrow, and both limits too hopeful. In our tests the limits were up to 0.7 eV too hopeful in main-group oxides and nitrides, and the gaps fell shortest in salts, while those of titanates and a tantalate were about right. The chemical potentials are bounded by the crystal's competing phases, calculated in our DFT code with r²SCAN+rVV10 at 0 K, and by H₂ and O₂ at 1000 K and 1 bar, with free energies from CODATA and the NIST-JANAF tables. Any lower form of its own formula is ignored.", "p-type limit: not settled, since the atoms didn't settle around one form of interstitial Te (4+), which might pin first. The structures that did settle put it at 1.38 eV or more, counted from the valence-band top into the gap. With the Fermi level at that value, interstitial H (+) costs nothing. This is with chemical potentials, counted from the elements at 0 K, of −1.12 eV for H, −1.46 eV for Te and −0.95 eV for O, in equilibrium with solid H₂O from the Materials Project and solid TeO₂ from the Materials Project. By these energies the crystal can't form from H₂ and O₂ at 1000 K and 1 bar (−0.71 eV for H and −1.10 eV for O), so the growth that needs the least of those gases is taken, whether or not it is the best. For p-type doping it is usually the worst.", "In that growth, with the Fermi level at the valence-band top, the formation energies, in the order in which the donors would pin it, are −1.38 eV for interstitial H (+), −2.66 eV for Te on H (3+), −3.54 eV for interstitial Te (4+), −3.27 eV for Te on O (4+), −1.39 eV for the O vacancy (2+), −3.23 eV for Te on O (5+, spin 1/2), −3.87 eV for Te on O (6+), −1.37 eV for interstitial Te (3+, spin 1/2), −1.30 eV for interstitial H (3+), −1.24 eV for Te on O (3+, spin 1/2), −1.98 eV for interstitial Te (5+, spin 1/2), −1.91 eV for interstitial Te (6+), −0.40 eV for Te on H (2+, spin 1/2), −0.31 eV for interstitial H (2+, spin 1/2), 0.34 eV for interstitial Te (2+), 0.46 eV for Te on O (2+), 1.76 eV for interstitial O (4+, spin 1), 1.56 eV for interstitial O (3+, spin 1/2), 1.10 eV for interstitial O (2+), 0.61 eV for H on O (+), 0.70 eV for the O vacancy (+, spin 1/2), 2.50 eV for O on H (3+), 1.09 eV for the H vacancy (+), 2.40 eV for O on H (2+, spin 1/2), 3.69 eV for H on Te (3+), 1.64 eV for interstitial O (+, spin 1/2), 1.90 eV for Te on H (+), 2.76 eV for O on H (+), 7.85 eV for O on Te (2+), 4.43 eV for H on Te (+) and 6.95 eV for O on Te (+, spin 1/2). Where a defect costs more at a greater charge, by these energies it never takes that charge with the Fermi level in the gap. For a lower form of H on Te (3+) there is only a rough estimate from PBEsol, by which it would pin the Fermi level later. Interstitial H (+) has 1 O at 0.99 Å, and 2 H atoms have moved 0.8 to 1.0 Å away from it.", "n-type limit: not settled, since the whole cell rearranged around the H vacancy (3−), which might pin first. The structures that did settle put it at 1.31 eV or more, counted from the conduction-band bottom into the gap. With the Fermi level at that value, the H vacancy (−) costs nothing. This is in the same growth.", "In that growth, with the Fermi level at the conduction-band bottom, the formation energies, in the order in which the acceptors would pin it, are −1.31 eV for the H vacancy (−), −4.19 eV for H on Te (5−), −3.29 eV for interstitial O (4−), −3.29 eV for the O vacancy (4−), −1.62 eV for the O vacancy (2−), −2.63 eV for H on Te (4−, spin 1/2), −1.31 eV for interstitial O (2−), −1.98 eV for the Te vacancy (4−), −2.89 eV for the Te vacancy (6−), −1.34 eV for H on Te (3−), −0.78 eV for H on O (3−), −1.35 eV for O on Te (6−), −0.62 eV for O on H (3−), −0.61 eV for interstitial H (3−), −0.43 eV for the Te vacancy (3−, spin 1/2), −0.05 eV for the O vacancy (−, spin 1/2), −0.15 eV for interstitial Te (4−), 0.38 eV for Te on H (3−), 0.81 eV for O on Te (4−), 0.65 eV for H on Te (2−, spin 1/2), 0.81 eV for O on H (2−, spin 1/2), 1.22 eV for interstitial Te (3−, spin 1/2), 1.67 eV for Te on O (4−), 1.41 eV for Te on H (2−, spin 1/2), 2.55 eV for O on Te (3−, spin 1/2), 2.56 eV for Te on O (3−, spin 1/2), 0.92 eV for interstitial O (−, spin 1/2), 2.22 eV for interstitial Te (2−), 1.11 eV for O on H (−), 1.33 eV for H on O (−), 3.00 eV for Te on O (2−), 3.06 eV for O on Te (2−), 1.61 eV for interstitial H (−), 2.84 eV for H on Te (−), 3.13 eV for interstitial Te (−, spin 1/2), 3.22 eV for Te on H (−), 3.93 eV for Te on O (−, spin 1/2) and 5.16 eV for O on Te (−, spin 1/2). For the Te vacancy (2−), a lower form of the Te vacancy (6−), a lower form of interstitial Te (4−), a lower form of Te on O (4−) and O on Te (8−) there is only a rough estimate from PBEsol, by which each would pin the Fermi level later. Around the H vacancy (−), its nearest O (at first 0.99 Å away) moves about 0.2 Å outwards.", "The H vacancy (3+), the H vacancy (2+), the Te vacancy (2+), the O vacancy (4+), the O vacancy (3+), H on Te (2+), H on O (3+), H on O (2+), Te on H (5+), Te on H (4+), Te on O (8+), Te on O (7+), O on Te (4+) and O on Te (3+) are left out, since each doesn't hold that charge here, and takes electrons from the valence band or from distant atoms. The H vacancy (2−), the Te vacancy (5−), the O vacancy (3−), the O vacancy (5−), interstitial H (2−), interstitial O (3−), interstitial O (5−), H on O (2−) and O on Te (5−) are left out, since each doesn't hold that charge here, and gives electrons to the conduction band or to distant atoms. The H vacancy (4−) is left out, since it gave no energy, so a limit may in truth lie deeper in the gap. Whether a defect holds a charge was tested only in PBEsol or r²SCAN, so a state that is left out might be held with the Fermi level between r²SCAN's band edge and HSE06's. One of the runs for each of the Te vacancy (2+), interstitial Te (6+), H on Te (+), Te on O (6+), the Te vacancy (2−), H on Te (3−), H on O (3−), Te on H (−), Te on H (3−), O on H (3−), O on Te (4−), O on Te (6−) and O on Te (8−) gave no usable energy, so a cheaper form may have been missed. A hole or an electron in a wide orbital that is made of a band's own states is taken to move with that band's edge from r²SCAN to HSE06. The formation energies above include that change, which is 0.57 eV for interstitial O (4+, spin 1) and 1.15 eV for O on Te (2+).", "The remaining notes are on the crystal's structure and ground state.", "Only estimates put some other structures of this formula higher, so one may still be lower. They rest partly on a stored DFT result in our DFT code's r²SCAN+D4, shifted by a fit to the scale of our DFT code's r²SCAN+rVV10, and partly on a structure that a learned potential relaxed, and DFT didn't."]}, "run_times": {"this_property": ["Our DFT code, r²SCAN single point (40 atoms, 24 k-points): 26 s on 4 vCPUs (AMD EPYC).", "Our DFT code, r²SCAN single point (40 atoms, 96 k-points): 20 s on 16 vCPUs (AMD EPYC).", "Our DFT code, r²SCAN single point with band energies, 4 runs (40 atoms): from 10 s (24 k-points, bands at 7 k-points) to 26 s (24 k-points, bands at 44 k-points) on 16 vCPUs, summing to 62 s.", "Our DFT code, HSE06 single point with band energies (40 atoms, 18 k-points, bands at 2 k-points): 4.5 min on 16 vCPUs (Intel Xeon).", "Our DFT code, r²SCAN DFPT Γ-point phonons, permittivity and Born charges with their ground state (40 atoms, 24 k-points, further k-points of its own for the field's response): 4.7 min on 16 vCPUs (Intel Xeon).", "pydefect, finite-size charge corrections, 321 runs: 1 to 5 s each on 4 vCPUs, summing to 13 min.", "Our DFT code, r²SCAN DFPT permittivity and Born charges with their ground state (40 atoms, 24 k-points, further k-points of its own for the field's response): 45 s on 16 vCPUs (Intel Xeon).", "Our DFT code, RPA@r²SCAN dielectric matrix at one q-point with its ground state (40 atoms, 2 k-points, 1,900 empty bands, 150 eV screening cutoff): 2.0 min on 16 vCPUs (Intel Xeon).", "Our DFT code, DD-RSH-CAM single point (40 atoms, 18 k-points): 5.6 min on 16 vCPUs (Intel Xeon).", "Our DFT code, DD-RSH-CAM's screened stand-in single point with band energies (40 atoms, 18 k-points, bands at 1 k-point): 3.9 min on 16 vCPUs (Intel Xeon).", "Its runs, timed or not, include those on the perfect crystal, and any on an element, but not those behind its hull of competing phases."]}}